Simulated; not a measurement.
{"formula": "Zr3TiZn8", "space_group": "R3m", "property": "Bader charges", "method": {"name": "r²SCAN, with Bader's analysis of the density", "program": "our DFT code", "known_error": "In our tests on over 100 crystals, our DFT code's and VASP's mean charges of an element differed by 0.01 e in the median, and by about 0.3 e at most, in perchlorates, where our DFT code's match a calculation with all the electrons."}, "notes": ["Sites are numbered by element in the order of the structure's list, and are given only where an element's atoms differ by 0.05 e or more.", "A Bader charge is not an oxidation state: in a salt it's usually smaller, and in an alloy it also counts how the atoms share the space.", "Our own script averages the atoms' charges, and gives any maximum of the density on a bond between two like atoms of a non-metal or metalloid to those atoms.", "Electrons between the atoms, as in an electride, count as an atom's unless the density has a maximum there.", "The remaining notes are on the crystal's structure and ground state.", "r²SCAN can give a metal moments that are too large, or that the real one lacks, and can choose the wrong order."], "structure": {"cell": {"a": 5.154, "c": 25.272}, "sites": [["Zr", "3a", 0, 0, 0], ["Zr", "3a", 0, 0, 0.1264], ["Zr", "3a", 0, 0, 0.5036], ["Ti", "3a", 0, 0, 0.6267], ["Zn", "3a", 0, 0, 0.3142], ["Zn", "3a", 0, 0, 0.814], ["Zn", "9b", 0.167, 0.833, 0.3968], ["Zn", "9b", 0.1665, 0.8335, 0.8981]], "relaxed_in": "r²SCAN", "starting_structure": "a calculated one from the Materials Project"}, "values": {"mean_charges_e": {"Zr": 1.15, "Ti": 0.98, "Zn": -0.55}, "charges_of_unlike_sites_e": {"Zr1": 1.19, "Zr2": 1.13, "Zr3": 1.13}, "mean_basin_volumes_Å3": {"Zr": 16.7, "Ti": 13.8, "Zn": 16.2}}, "ground_state": {"method": "r²SCAN", "program": "our DFT code", "energy_above_hull_meV_per_atom": 2, "magnetic_order": "ferromagnetic"}, "run_times": {"this_property": ["Our DFT code, r²SCAN single point with Bader charges (12 atoms, 512 k-points, spin-polarised): 71 s on 16 vCPUs (AMD EPYC)."]}}